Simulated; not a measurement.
{"formula": "CaMgS2", "space_group": "R-3m", "property": "Seebeck coefficient against doping and temperature", "of": {"carriers": "holes"}, "method": {"name": "Boltzmann equation at a constant relaxation time, on r²SCAN's bands with spin–orbit coupling", "program": "The DFT code and BoltzTraP2 26.3.1", "known_error": "In our only tests with gaps over 1 eV in r²SCAN, on three oxides and TiCoSb, whose gaps reach 2.2 eV, it fell short of all 14 measured coefficients, typically by a third."}, "notes": ["BoltzTraP2 interpolated the bands from 214 k-points that symmetry leaves distinct, and misses further points near the edges by about 1 meV.", "Each mass is that of one parabolic band with as many holes and the same conductivity or Seebeck coefficient.", "The values without an axis are for grains of all orientations side by side.", "While one sign of carrier conducts, the coefficient depends on how the relaxation time changes with energy, and not on its length. The second set of values has scattering in proportion to the density of states, which in doped crystals missed measurements by more, nearly always falling short, and sometimes had the wrong sign.", "Doping only moves the Fermi level in the static crystal's bands, which is crude at 10²¹ per cm³. Phonon drag and polarons are left out, and whether the crystal can be so doped or so heated isn't calculated.", "The remaining notes are on the crystal's structure and ground state.", "The gap in r²SCAN is typically 20 to 30% too narrow, by our tests."], "structure": {"cell": {"a": 3.855, "c": 18.884}, "sites": [["Ca", "3a", 0, 0, 0], ["Mg", "3b", 0, 0, 0.5], ["S", "6c", 0, 0, 0.2431]], "relaxed_in": "r²SCAN", "starting_structure": "a calculated one from the Materials Project"}, "values": {"net_doping_per_cm3": [1e+18, 1e+19, 1e+20, 1e+21], "seebeck_coefficient_microvolt_per_K": {"300 K": [472, 280, 130, 68], "600 K": [619, 423, 245, 120], "900 K": [708, 511, 321, 161]}, "seebeck_coefficient_with_scattering_by_density_of_states_microvolt_per_K": {"300 K": [394, 203, 49, 32], "600 K": [506, 310, 132, 53], "900 K": [586, 389, 202, 78]}, "seebeck_coefficient_by_axis_microvolt_per_K": {"a": {"300 K": [499, 307, 155, 71], "600 K": [649, 453, 269, 125], "900 K": [729, 531, 338, 167]}, "c": {"300 K": [453, 260, 105, 62], "600 K": [586, 391, 215, 111], "900 K": [680, 483, 295, 149]}}, "conductivity_over_relaxation_time_1e18_per_ohm_m_s": {"300 K": [0.035, 0.34, 2.8, 21], "600 K": [0.027, 0.26, 2.5, 21], "900 K": [0.023, 0.23, 2.2, 20]}, "conductivity_over_relaxation_time_by_axis_1e18_per_ohm_m_s": {"a": {"300 K": [0.021, 0.21, 2.1, 21], "600 K": [0.021, 0.21, 2.1, 20], "900 K": [0.02, 0.2, 2.0, 19]}, "c": {"300 K": [0.063, 0.6, 4.3, 22], "600 K": [0.038, 0.38, 3.3, 22], "900 K": [0.028, 0.28, 2.7, 21]}}, "fermi_level_below_the_valence_band_top_eV": {"300 K": [-0.08, -0.01, 0.07, 0.23], "600 K": [-0.23, -0.11, 0.03, 0.22], "900 K": [-0.41, -0.23, -0.05, 0.19]}, "conductivity_mass_in_electron_masses": {"300 K": [0.8, 0.83, 1.0, 1.3], "600 K": [1.1, 1.1, 1.1, 1.4], "900 K": [1.2, 1.2, 1.3, 1.4]}, "seebeck_mass_in_electron_masses": {"300 K": [0.84, 0.86, 1.1, 2.3], "600 K": [1.3, 1.3, 1.5, 2.3], "900 K": [1.8, 1.8, 1.9, 2.3]}, "highest_power_factor_over_relaxation_time_1e10_W_per_m_K2_s": {"300 K": 9.8, "600 K": 30, "900 K": 51}, "doping_at_that_power_factor_per_cm3": {"300 K": 1e+21, "600 K": 1e+21, "900 K": 1e+21}, "seebeck_coefficient_at_that_power_factor_microvolt_per_K": {"300 K": 68, "600 K": 120, "900 K": 161}, "with_a_coefficient_of_at_least_100_microvolt_per_K": {"highest_power_factor_over_relaxation_time_1e10_W_per_m_K2_s": {"300 K": 6.4}, "doping_at_that_power_factor_per_cm3": {"300 K": 3e+20}, "seebeck_coefficient_at_that_power_factor_microvolt_per_K": {"300 K": 101}}, "gap_of_these_bands_eV": 3.19}, "ground_state": {"method": "r²SCAN", "program": "dft", "energy_above_hull_meV_per_atom": 28, "magnetic_order": "none"}, "notes_on_the_results": {"notes": ["The bands have a gap of 3.19 eV, against a gap of 3.20 eV without spin–orbit coupling.", "Within 0.3 eV of their top, the valence bands have maxima at Γ (one valley), at Γ (one valley, 0.10 eV lower) and at Γ (one valley, 0.17 eV lower).", "The highest power factor is sought among the dopings of 10¹⁷ to 10²¹ per cm³ that give the coefficient the carriers' own sign, and leave the Fermi level within 0.5 eV of the gap. At 300, 600 and 900 K it is still rising at one of those limits. At 300 K its coefficient is under 100 μV/K in size, so the carriers' own conduction of heat would leave a poor thermoelectric."]}, "run_times": {"this_property": ["r²SCAN+SOC single point with band energies, 3 runs (4 atoms, 108 k-points): from 9 s (bands at 58 k-points) to 11 s (bands at 96 k-points) on 4 vCPUs (Intel Xeon), summing to 31 s.", "BoltzTraP2, band interpolation and Boltzmann transport (4 atoms, 6 bands, 214 irreducible k-points): 5 s on 4 vCPUs (AMD EPYC).", "BoltzTraP2, band interpolation and search for valleys (4 atoms, 6 bands, 214 irreducible k-points): 3 s on 4 vCPUs (AMD EPYC).", "Together these used 2.6 vCPU-minutes."]}}